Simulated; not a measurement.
{"formula": "K2Cd(N3)4", "space_group": "C2/m", "property": "phonon spectrum", "method": {"name": "harmonic phonons by finite displacements in r²SCAN", "program": "Our DFT code for the forces and phonopy 4.13 for the interpolation, with our own scripts for the force constants and sums", "known_error": "In our tests of r²SCAN, 11 of 136 crystals with a measured structure had an imaginary mode, and in 7 crystals whose lowest mode was at 20i to 73i cm⁻¹, VASP's lay within 9 cm⁻¹ of it."}, "notes": ["The force constants are from frozen waves at 6 distinct wavevectors, on a superlattice that is at least 7 Å across.", "The LO–TO splitting is from Born charges and ε∞ found by perturbation theory in our DFT code with r²SCAN.", "The optical frequencies at Γ are without the shift of the longitudinal modes.", "The zone's boundary is listed only where a wave doubles the cell.", "The dispersion's lines are in the reciprocal axes of the conventional cell, and run from Γ up to the wave that doubles the primitive cell. A point with * is interpolated, which is least sure for the lowest branches, and can make a real mode imaginary. At ζ = 0 the longitudinal modes have their shift for that direction. On a superlattice under 10 Å across, a low mode with * can be off by half or more, as one was in our test of HfVGe.", "A negative frequency is an imaginary one.", "Wavevectors q are in the reciprocal axes of the conventional cell.", "The remaining notes are on the crystal's structure and ground state.", "r²SCAN makes azides too stable beside N₂. So an azide can seem stable though the real one would release energy by giving off N₂.", "The gap in r²SCAN is typically 20 to 30% too narrow, by our tests."], "caution": "Some of these results are doubtful; see the notes after them.", "structure": {"cell": {"a": 14.357, "b": 3.804, "c": 8.775, "beta": 93.16}, "sites": [["K", "4i", 0.346, 0, 0.3263], ["Cd", "2a", 0, 0, 0], ["N", "4i", 0.0022, 0, 0.7345], ["N", "4i", 0.0676, 0, 0.3447], ["N", "4i", 0.1347, 0, 0.4255], ["N", "4i", 0.2541, 0, 0.851], ["N", "4i", 0.3256, 0, 0.9178], ["N", "4i", 0.3987, 0, 0.9894]], "relaxed_in": "r²SCAN", "starting_structure": "a calculated one from the Materials Project"}, "values": {"has_imaginary_modes": null, "highest_frequency_cm-1": 2257, "optical_frequencies_at_gamma_cm-1": [52, 64, 65, 84, 85, 90, 97, 100, 104, 111, 118, 122, 129, 133, 158, 165, 167, 170, 170, 178, 192, 200, 209, 246, 276, 277, 627, 632, 637, 637, 664, 666, 666, 669, 1370, 1370, 1374, 1378, 2107, 2152, 2179, 2205], "highest_longitudinal_frequency_at_gamma_cm-1": 2257, "frequencies_at_zone_boundary_cm-1": {"q = (1, 0, 1/2)": [-5, 28, 32, 50, 57, 61, 86, 90, 92, 96, 97, 105, 111, 118, 124, 138, 154, 159, 161, 167, 176, 178, 178, 209, 210, 226, 241, 267, 277, 628, 631, 637, 637, 663, 665, 667, 670, 1369, 1371, 1373, 1380, 2109, 2130, 2177, 2257], "q = (0, 0, 1/2)": [16, 31, 40, 45, 57, 70, 80, 85, 93, 96, 99, 102, 115, 116, 118, 126, 128, 158, 160, 162, 169, 192, 200, 202, 207, 219, 246, 279, 286, 628, 632, 637, 637, 664, 665, 666, 670, 1369, 1371, 1374, 1378, 2118, 2143, 2203, 2218], "q = (1, 0, 0)": [34, 35, 40, 52, 62, 62, 65, 78, 95, 105, 112, 115, 116, 119, 128, 134, 134, 138, 152, 173, 177, 182, 185, 209, 214, 226, 241, 269, 274, 629, 631, 637, 637, 663, 666, 667, 669, 1369, 1370, 1373, 1380, 2103, 2134, 2222, 2242], "q = (1/2, 1/2, 1/2)": [54, 62, 71, 71, 84, 89, 89, 92, 101, 104, 112, 118, 123, 129, 135, 138, 146, 150, 169, 172, 174, 184, 187, 197, 205, 242, 247, 283, 316, 628, 628, 642, 643, 662, 666, 671, 672, 1369, 1370, 1370, 1377, 2094, 2120, 2132, 2141], "q = (1/2, 1/2, 0)": [54, 68, 72, 76, 78, 82, 82, 96, 97, 114, 116, 118, 119, 131, 139, 143, 148, 150, 163, 167, 174, 182, 188, 192, 210, 244, 247, 288, 312, 628, 628, 642, 643, 663, 666, 671, 672, 1370, 1370, 1371, 1377, 2096, 2118, 2131, 2141]}, "dispersion_cm-1": {"(ζ, 0, 0)": {"ζ = 0": [0, 0, 0, 52, 64, 65, 85, 90, 94, 97, 100, 104, 118, 120, 122, 129, 133, 158, 165, 169, 170, 170, 187, 200, 209, 235, 246, 276, 277, 628, 632, 637, 637, 664, 666, 666, 669, 1369, 1370, 1376, 1378, 2107, 2153, 2205, 2246], "ζ = 1/2*": [19, 21, 42, 48, 62, 65, 73, 82, 95, 103, 105, 107, 117, 120, 125, 129, 137, 152, 154, 169, 175, 177, 187, 204, 213, 230, 243, 273, 276, 628, 631, 637, 637, 664, 666, 667, 669, 1369, 1370, 1374, 1380, 2105, 2141, 2214, 2244], "ζ = 1": [34, 35, 40, 52, 62, 62, 65, 78, 95, 105, 112, 115, 116, 119, 128, 134, 134, 138, 152, 173, 177, 182, 185, 209, 214, 226, 241, 269, 274, 629, 631, 637, 637, 663, 666, 667, 669, 1369, 1370, 1373, 1380, 2103, 2134, 2222, 2242]}, "(0, ζ, 0)": {"ζ = 0": [0, 0, 0, 52, 64, 65, 84, 85, 90, 99, 100, 104, 111, 118, 129, 129, 133, 165, 167, 170, 170, 178, 192, 193, 200, 209, 268, 276, 277, 627, 632, 637, 639, 666, 666, 666, 669, 1369, 1370, 1374, 1378, 2107, 2152, 2179, 2205], "ζ = 1/2*": [55, 66, 70, 73, 77, 85, 87, 92, 100, 110, 116, 119, 120, 135, 139, 141, 142, 153, 162, 165, 178, 184, 185, 196, 208, 245, 246, 288, 311, 628, 628, 642, 643, 663, 666, 671, 672, 1370, 1370, 1371, 1376, 2097, 2117, 2131, 2141], "ζ = 1": [34, 35, 40, 52, 62, 62, 65, 78, 95, 105, 112, 115, 116, 119, 128, 134, 134, 138, 152, 173, 177, 182, 185, 209, 214, 226, 241, 269, 274, 629, 631, 637, 637, 663, 666, 667, 669, 1369, 1370, 1373, 1380, 2103, 2134, 2222, 2242]}, "(0, 0, ζ)": {"ζ = 0": [0, 0, 0, 52, 64, 65, 85, 85, 94, 97, 100, 104, 111, 118, 122, 129, 137, 158, 165, 168, 170, 170, 192, 200, 209, 223, 246, 277, 289, 628, 632, 637, 637, 664, 666, 666, 669, 1369, 1371, 1374, 1378, 2107, 2158, 2205, 2212], "ζ = 1/4*": [11, 23, 24, 48, 64, 67, 77, 86, 92, 96, 103, 109, 114, 116, 116, 124, 134, 158, 159, 166, 170, 185, 193, 200, 211, 220, 246, 278, 288, 628, 632, 637, 637, 664, 666, 666, 670, 1369, 1371, 1374, 1378, 2111, 2151, 2203, 2215], "ζ = 1/2": [16, 31, 40, 45, 57, 70, 80, 85, 93, 96, 99, 102, 115, 116, 118, 126, 128, 158, 160, 162, 169, 192, 200, 202, 207, 219, 246, 279, 286, 628, 632, 637, 637, 664, 665, 666, 670, 1369, 1371, 1374, 1378, 2118, 2143, 2203, 2218]}}, "density_of_states": {"bin_width_cm-1": 200, "percent_of_modes": [52, 12, 0, 18, 0, 0, 9, 0, 0, 0, 8, 1], "percent_imaginary": "<0.1"}, "mean_frequency_cm-1": null, "zero_point_energy_meV_per_atom": null, "vibrational_entropy_J_per_K_mol_atoms": null, "isochoric_heat_capacity_J_per_K_mol_atoms": null}, "ground_state": {"method": "r²SCAN", "program": "our DFT code", "energy_above_hull_meV_per_atom": 208, "magnetic_order": "none"}, "notes_on_the_results": {"notes": ["It isn't settled whether any mode is imaginary. The lowest calculated mode is 5i cm⁻¹ at q = (1, 0, 1/2). That mode's stiffness is within the calculation's noise of zero. It has 50% of its kinetic energy on N and 42% on Cd. N moves furthest.", "The sums over the modes don't count as values, since they need every mode to be real, which is in doubt. With every imaginary mode taken as a real one of the same size, the sums over the zone give a mean frequency of 519 cm⁻¹, a zero-point energy of 96.6 meV per atom, and at 298 K an entropy of 25.6 and a heat capacity of 17.6 J/(K·mol of atoms). The lowest gap in the spectrum runs from 316 to 627 cm⁻¹."]}, "run_times": {"this_property": ["Our DFT code, r²SCAN single point, 33 runs (15 atoms, 80 k-points): 16 to 22 s each on 4 vCPUs (AMD EPYC), summing to 10 min.", "Our DFT code, r²SCAN single point, 98 runs (30 atoms, 40 k-points): 8 to 17 s each on 16 vCPUs (AMD EPYC), summing to 21 min.", "Our DFT code, r²SCAN DFPT permittivity and Born charges with their ground state (15 atoms, 40 k-points, further k-points of its own for the field's response): 10 s on 16 vCPUs (AMD EPYC).", "phonopy, phonon spectrum and thermal properties from given force constants (15 atoms): 6 s on 4 vCPUs (AMD EPYC).", "phonopy, phonon density of states from given force constants (15 atoms): 3 s on 4 vCPUs (AMD EPYC).", "phonopy, phonon dispersion from given force constants (15 atoms): 2 s on 4 vCPUs (AMD EPYC).", "Together these used 6.4 vCPU-hours."]}}